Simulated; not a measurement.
{"formula": "ThSiTe", "space_group": "I4/mmm", "property": "relaxed structure and formation energy", "method": {"name": "r²SCAN+rVV10", "program": "our DFT code", "known_error": "On compounds with a large volume per atom in our tests, it missed measured formation enthalpies by 0.06 eV per atom and volumes by 1.7% on average. Its competing phases and elements may have used any of our builds. Put on one zero, their energies agreed within 0.13 meV per atom in nine of ten, but about one magnetic run in fifty ended in another state."}, "notes": ["A learned potential took the relaxation's first steps, and DFT finished it. No distortion of lower symmetry was looked for, except any that an order of spins or orbitals brings, so the crystal may be unstable against one.", "The values with spin–orbit coupling rest on a further run, with no atom moved. All the others leave it out. In our tests on ThN and ThTe, the coupling raised the formation energy by 0.01 eV per atom in our DFT code, but by 0.06 and 0.03 in VASP.", "The hull is built from a list of measured and predicted phases of these elements, in the same method. Most of those were relaxed by a learned potential and then loosely by DFT, which in a few left the potential's cell as it was.", "In our tests the cohesive energies of Th to Cm missed by up to 1 eV per atom.", "The states at the Fermi level are averaged over about 0.1 eV.", "The formation energy is relative to fcc Th, diamond Si and trigonal Te.", "A real form can lie above another if it is made at high pressure or temperature. DFT can also misrank two forms, as r²SCAN puts rutile above anatase, and hcp Co above bcc.", "Thorium has no stable isotope, so this crystal is radioactive."], "structure": {"cell": {"a": 4.155, "c": 18.462}, "sites": [["Th", "4e", 0, 0, 0.1206], ["Si", "4c", 0, 0.5, 0], ["Te", "4e", 0, 0, 0.3109]], "relaxed_in": "r²SCAN+rVV10", "before_relaxation": {"source": "a calculated one from the Materials Project", "space_group": "I4/mmm", "cell": {"a": 4.16, "c": 18.661}, "sites": [["Th", "4e", 0, 0, 0.1199], ["Si", "4c", 0, 0.5, 0], ["Te", "4e", 0, 0, 0.3115]]}}, "values": {"formation_energy_eV_per_atom": -1.024, "energy_above_hull_meV_per_atom": 30, "cohesive_energy_eV_per_atom": 5.58, "band_gap_eV": 0.0, "states_at_fermi_level_per_eV_per_atom": 0.2, "unenhanced_sommerfeld_coefficient_mJ_per_K2_per_mol_of_atoms": 0.48, "density_g_per_cm3": 8.08, "volume_Å3_per_atom": 26.56, "magnetic_order": "none", "formation_energy_with_spin_orbit_eV_per_atom": -1.021, "band_gap_with_spin_orbit_eV": 0.0, "states_at_fermi_level_with_spin_orbit_per_eV_per_atom": 0.21, "dimensions_of_bonding": 3, "is_polar": false, "nearest_neighbours_Å": {"Si–Si": 2.94, "Th–Si": 3.05, "Th–Te": 3.2}, "neighbours": {"Th": "4 Si at 3.05 Å and 5 Te (4 at 3.20 and 1 at 3.51 Å)", "Si": "4 Si at 2.94 Å and 4 Th at 3.05 Å", "Te": "5 Th (4 at 3.20 and 1 at 3.51 Å) [distorted TeTh₅ square pyramid]"}, "lowest_mixture_of_other_formulas": [{"formula": "Th2Si2Te", "space_group": "P6_3/mmc", "share_of_atoms": 0.49, "formation_energy_eV_per_atom": -1.014, "structure_is_by_analogy": true}, {"formula": "Th7Te12", "space_group": "P-6", "share_of_atoms": 0.372, "formation_energy_eV_per_atom": -1.46, "structure_is_from": "the Materials Project"}, {"formula": "Si", "share_of_atoms": 0.137}], "energy_above_that_mixture_meV_per_atom": 17}, "measured": ["Measured on ThSiTe (tetragonal): density 8.07 g/cm³ (powder, calculated from X-ray cell)."], "notes_on_the_results": {"notes": ["Through its 5 Te, Th shares edges with 8 Th, and corners with 4 Th (Th–Te–Th 133°). That count leaves out Si.", "The crystal lies 30 meV per atom above another structure of this formula, one from our own calculations in space group Imm2. That structure has a formation energy of −1.054 eV per atom and 26.6 Å³ per atom, and is listed with 6 atoms in its primitive cell. On its own mesh of k-points, that structure's gap is zero in r²SCAN+rVV10.", "The relaxed crystal is itself among the listed phases, one from the Materials Project, and the Materials Project or the COD lists a sample in its space group.", "No lower state came from starting with parallel spins.", "It has no gap, as the valence and conduction bands overlap, by at least 0.58 eV.", "With spin–orbit coupling it has no gap, as the valence and conduction bands overlap by at least 0.61 eV. Without it there is none, as they overlap by at least 0.58 eV. The two overlaps come from different k-points, so a change in them needn't all be the coupling's."]}, "run_times": {"relaxation_and_ground_state": ["Our DFT code, r²SCAN+rVV10 single point, 5 runs (6 atoms): from 7 s (243 k-points, light settings) to 14 s (243 k-points, spin-polarised, light settings) on 4 vCPUs (AMD EPYC), summing to 58 s.", "Our DFT code, r²SCAN+rVV10 relaxation (6 atoms, 243 k-points, 6 steps): 13 s on 4 vCPUs (AMD EPYC).", "Our DFT code, r²SCAN+rVV10 relaxation (6 atoms, 576 k-points, 5 steps): 8 s on 16 vCPUs (Intel Xeon).", "Our DFT code, r²SCAN+rVV10 single point with band energies, 2 runs (6 atoms, 400 k-points): 7 s (bands at 157 k-points) and 12 s (bands at 461 k-points) on 16 vCPUs (AMD EPYC).", "Our DFT code, r²SCAN+rVV10 single point with band energies, 2 runs (6 atoms, 400 k-points): 11 s (bands at 17 k-points) and 13 s (bands at 63 k-points) on 4 vCPUs (AMD EPYC).", "Our DFT code, r²SCAN+rVV10 single point with density of states (6 atoms, 147 k-points, 1,176-point k-mesh for the density of states): 15 s on 4 vCPUs (AMD EPYC).", "Our DFT code, r²SCAN+rVV10+SOC single point with density of states (6 atoms, 147 k-points, 1,176-point k-mesh for the density of states): 16 s on 16 vCPUs (AMD EPYC).", "Our DFT code, r²SCAN+rVV10+SOC single point with band energies (6 atoms, 147 k-points, bands at 10 k-points): 9 s on 16 vCPUs (AMD EPYC).", "Together these used 21 vCPU-minutes."]}}